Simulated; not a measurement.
{"property": "capture of carriers at a defect's level", "host": "β-Ga₂O₃", "formula": "Ga2O3", "space_group": "C2/m", "defect": "F on a site of O next to a vacancy of O", "symbol": "F_O–v_O", "level": "(+2/+1)", "lies_on": "site 1 of O's 3 kinds (3 Ga at a mean 1.91 Å in the crystal) and site 1 of O's 3 kinds (3 Ga at a mean 1.91 Å in the crystal)", "method": "Every value is calculated by DFT, and not measured, in our plane-wave PAW DFT code. Each is under its method's name: the screened hybrid HSE06; DD-r²SCAN, which is r²SCAN with a share of 1/ε∞ = 0.265 of unscreened exact exchange; the middle-range hybrid HISS; or plain r²SCAN, whose gap is too narrow. The cell has 170 sites, on r²SCAN's lattice, with one mean-value k-point and smooth cutoffs centred on 510 eV (HSE06 and HISS) and 570 eV (DD-r²SCAN and r²SCAN). Each charge's start came from a search of many sites, shapes and spins in r²SCAN and HSE06, on an earlier build. HSE06 relaxed those starts. To find two states that a downhill path joins, one charge's structure is then given the other charge and relaxed. Each method relaxed both states at those spins, and followed each along the line through the minima, with closed shells kept unpolarised. Lower electronic states were searched for at both minima's structures, and not at the other points. The points take a looser SCF tolerance than the default, which moved a test's energy by under 0.2 meV. Where the carrier leaves its orbital on the defect, the difference of the two curves is extended as a straight line. Levels have Kumagai and Oba's correction (Phys. Rev. B 89, 195205), and count from that method's own band edges. The ions beyond the cell are added, as a second vibration that a point charge displaces, to the relaxation energies, Huang–Rhys factors, light, barriers and cross-sections. Cross-sections follow Alkauskas, Yan and Van de Walle (Phys. Rev. B 90, 075202), on each method's anharmonic curves. All take HSE06's electron–phonon coupling with the bands within 26 meV of the edge, uncorrected for the cell's charge, and a point charge's Sommerfeld factor at HSE06's harmonic mean mass. That analysis is by our own code. There is no spin–orbit coupling, dispersion term, vibrational entropy or narrowing of the gap by vibrations.", "lab_check": {"result": "This kind missed most of the marks that were set before it was compared with measurements. Only its levels passed. The figures are HSE06's, mostly for Si, Ge and GaN, and no gate oxide or silicon nitride was checked.", "levels": "Passed in HSE06 and DD-r²SCAN, and missed in the other two. 55 of 57 were found, and missed by 0.13 eV on average (10% of the gap), and by up to 0.67. DD-r²SCAN's missed by 0.13, HISS's by 0.18 and r²SCAN's by 0.28. Differences within a host missed by 0.14 eV, which is 90% of their mean size, though those over 0.2 eV had the right sign in 93% of pairs. The only three in oxides (Ga₂O₃ and ZnO) were all about 0.4 eV too shallow (34 to 71% of their depth). HSE06's gaps of GaN and AlN are 8% too narrow, and the other hybrids' 5 to 16% too wide. Oxides' gaps may be further off.", "relaxation_energies": "Missed. 20 were too large by 0.17 eV on average (53% of the measured mean), as an offset and not a factor, and the other hybrids' were larger still. In GaN about 0.07 eV of that comes from how the measured ones are defined. Changes within a host were good to 28%, and those over 0.1 eV had the right sign in 96% of pairs. Ten phonon energies were 37% too low, largely as they leave out the ions beyond the cell.", "light": "Missed. All 16 energies were too low, by 0.45 eV on average (17%; DD-r²SCAN's missed by 12% and HISS's by 11%) and by up to 1.3 in ZnO, though changes over 0.2 eV within a host all had the right sign. Ten widths in GaN were within 11% on average, but their order was unreliable.", "cross_sections": "Missed badly. 30 of 44 got a value. The 16 that release under three times their relaxation energy were off by a median factor of 10, and by up to 10⁵. The other 14 were off by a median factor of about 6,000, and by up to 10¹⁰ or more, nearly all too low, as were all 7 at attractive centres.", "barriers": "Missed. The cross-sections' own had a value for only 11, which missed by 0.02 eV on average, or as much as their size. Of the 16 classical barriers on the curves, 8 were under 0.1 eV, and the rest were 0.12 to 2.3 eV. So a high barrier or a small cross-section here doesn't show that the real capture is slow."}, "known_error": "A random sample, of 69 levels of 25 defects, was repeated in HSE06 in a cell about twice as large, at one k-point. In gaps over 2 eV the levels moved by 0.3% of the gap on average, the relaxation energies by 1.5% of their mean and the barriers by 5% of theirs. In narrower gaps those were 1.3%, 7% and 27%, the last mostly in a few cases. Cross-sections typically moved under twofold, but at worst by over 10⁵ (in Ge). By the later, fuller set of those repeats, about one in nine distances between the minima, and one in seven Huang–Rhys factors, moved by 10% or more. Searching 26 crossings in all coordinates changed their barriers by about 20% of their mean, and lowered 5 by over 0.1 eV. In a small cell, VASP's HSE06 repeated 172 sums of the two relaxation energies to 0.3% of their mean in the wider gaps, and to 0.5% in the narrower. In one more it ended in another electronic state, and was 55% higher. A barrier that rests on an extended curve is rough. Searching 61 defects again, with three times the random moves, found a lower state at 7 of their 183 stable charges (4%).", "definitions": "Q is the mass-weighted distance along the straight line from the higher charge's minimum (x = 0) to the lower's (x = 1). A charge's relaxation energy is its energy at the other's structure above its own minimum. Its phonon energy is from the cell's curvature along Q about that minimum, and its Huang–Rhys factor counts the phonons in its relaxation. A barrier on the curves is the least classical energy at which the two states meet, with the carrier at its band's edge. Tunnelling or a crossing off the line can make a real activation energy far lower, and a repulsive centre's field adds to it. Marcus's is (released − λ)²/4λ, for the mean relaxation energy λ, where the two are within twofold. A capture is inverted if it releases more than the final charge's relaxation energy. Light's energies are vertical ones, between the level and that band's edge. They're given where they lie in the gap and both charges keep the carrier on the defect, and don't show that it glows. A width is at half height, for a Gaussian. It takes one vibration along the line for all those in the cell, and so is narrower than they would give wherever soft and stiff ones both take part. A cross-section is for direct capture by many phonons alone, into one final structure, and is the coefficient over √(3kT/m), with the density-of-states mass. It leaves out capture through excited or hydrogen-like states, other vibrations, Auger capture and light, so a real one can be far larger. The carrier is taken to be in its band, though many oxides trap holes by themselves. A host's atom between the sites, with an empty site beside it, has sometimes just swung aside by about 1 Å, with its bonds whole. A small v is a vacancy.", "notes_with_values_in_HSE06_unless_they_name_another_method": ["In this host HSE06 traps a hole with no defect, about 0.24 eV from its band's edge. So a defect binds one only by as much as its level is deeper than that.", "Some of these results are doubtful; see the notes after them."], "band_gap_eV": {"HSE06": 4.21, "DD-r²SCAN": 5.54, "HISS": 5.39, "r²SCAN": 3.02}, "level_above_valence_band_eV": {"HSE06": 2.49, "DD-r²SCAN": 3.35, "HISS": 3.3, "r²SCAN": 1.59}, "distance_between_the_minima_u½Å": {"HSE06": 3.97, "DD-r²SCAN": 3.98, "HISS": 4.1, "r²SCAN": 3.88}, "longest_move_of_an_atom_Å": {"HSE06": 0.33, "DD-r²SCAN": 0.33, "HISS": 0.34, "r²SCAN": 0.32}, "part_of_each_relaxation_energy_from_ions_beyond_the_cell_eV": 0.3, "states": [{"charge": 2, "net_spin_μB": 1, "structure_in_HSE06": "One F lies on a 3-fold site of O, with 3 Ga at 1.91 to 2.22 Å. A 3-fold site of O is empty, 3.03 Å from the F.", "relaxation_energy_eV": {"HSE06": 1.38, "DD-r²SCAN": 1.46, "HISS": 1.55, "r²SCAN": 1.25}, "phonon_energy_meV": {"HSE06": 23, "DD-r²SCAN": 24, "HISS": 25, "r²SCAN": 23}, "Huang_Rhys_factor": {"HSE06": 50.0, "DD-r²SCAN": 51.0, "HISS": 54.0, "r²SCAN": 46.0}}, {"charge": 1, "net_spin_μB": 0, "structure_in_HSE06": "One F lies on a 3-fold site of O, with 3 Ga at 1.91 to 2.20 Å. A 3-fold site of O is empty, 3.07 Å from the F.", "relaxation_energy_eV": {"HSE06": 1.2, "DD-r²SCAN": 1.28, "HISS": 1.35, "r²SCAN": 1.08}, "phonon_energy_meV": {"HSE06": 25, "DD-r²SCAN": 25, "HISS": 25, "r²SCAN": 24}, "Huang_Rhys_factor": {"HSE06": 41.0, "DD-r²SCAN": 43.0, "HISS": 46.0, "r²SCAN": 37.0}}], "electron_capture": {"reaction": "F_O–v_O(+2) + e⁻ → F_O–v_O(+1)", "centre": "attractive", "energy_released_eV": {"HSE06": 1.72, "DD-r²SCAN": 2.19, "HISS": 2.09, "r²SCAN": 1.43}, "barrier_rests_on_an_extended_curve_in": "HSE06 and r²SCAN", "barrier_on_the_curves_eV": {"HSE06": 0.08, "r²SCAN": 0.04}, "Marcus's_barrier_eV": {"HSE06": 0.04, "DD-r²SCAN": 0.12, "HISS": 0.07, "r²SCAN": 0.02}, "emitted_light_eV": {"HSE06": 0.52, "DD-r²SCAN": 0.91, "HISS": 0.74, "r²SCAN": 0.35}, "its_width_at_0_K_eV": {"DD-r²SCAN": 0.47, "HISS": 0.48}, "absorbed_light_that_frees_the_carrier_eV": {"HSE06": 3.1, "DD-r²SCAN": 3.65, "HISS": 3.63, "r²SCAN": 2.68}, "doubts_on_the_cross_section": "A value over 1.6e-13 cm² passes what s-wave scattering allows at 300 K, so it only shows that the capture is very fast.", "direct_multiphonon_cross_section_at_300_K_cm²": {"HSE06": 7.9e-13, "DD-r²SCAN": 1.5e-14, "HISS": 1.3e-13, "r²SCAN": 2.1e-12}, "its_range_among_the_hybrids_in_decades": 1.7, "in_HSE06": {"coupling_eV_per_u½Å": 0.13, "coupling_taken_at": "F_O–v_O(+1)", "Sommerfeld_factor_at_300_K": 15.0, "coefficient_at_300_K_cm³_per_s": 1.8e-05, "cross_section_cm²": {"150 K": 8.9e-13, "450 K": 7.9e-13}, "its_activation_energy_near_300_K_eV": 0.0}}, "hole_capture": {"reaction": "F_O–v_O(+1) + h⁺ → F_O–v_O(+2)", "centre": "repulsive", "energy_released_eV": {"HSE06": 2.49, "DD-r²SCAN": 3.35, "HISS": 3.3, "r²SCAN": 1.59}, "barrier_rests_on_an_extended_curve_in": "r²SCAN", "barrier_on_the_curves_eV": {"r²SCAN": 0.03}, "Marcus's_barrier_eV": {"HSE06": 0.28, "DD-r²SCAN": 0.72, "HISS": 0.59, "r²SCAN": 0.04}, "emitted_light_eV": {"HSE06": 1.11, "DD-r²SCAN": 1.89, "HISS": 1.76, "r²SCAN": 0.34}, "its_width_at_0_K_eV": {"HSE06": 0.52, "DD-r²SCAN": 0.54, "HISS": 0.55}, "absorbed_light_that_frees_the_carrier_eV": {"HSE06": 3.69, "DD-r²SCAN": 4.63, "HISS": 4.65, "r²SCAN": 2.67}, "doubts_on_the_cross_section": "A point charge overstates the repulsion of so heavy or weakly screened a carrier.", "direct_multiphonon_cross_section_at_300_K_cm²": {"HSE06": 1.4e-22, "DD-r²SCAN": "under 1e-24", "HISS": "under 1e-24", "r²SCAN": 4.7e-20}, "in_HSE06": {"coupling_eV_per_u½Å": 0.0099, "coupling_taken_at": "F_O–v_O(+2)", "Sommerfeld_factor_at_300_K": 1.4e-05, "coefficient_at_300_K_cm³_per_s": 8.3e-16, "cross_section_cm²": {"150 K": "under 1e-24", "450 K": 2.7e-21}, "its_activation_energy_near_300_K_eV": 0.19}}, "agreement_between_methods": {"the_level_lies": {"in the gap's upper half": "HSE06, DD-r²SCAN, HISS and r²SCAN"}, "the_lower_barrier_on_the_curves_is": {"the electron's": "HSE06, DD-r²SCAN and HISS", "neither, within 0.05 eV or both too high": "r²SCAN"}, "the_electron's_capture_is": {"inverted": "HSE06, DD-r²SCAN, HISS and r²SCAN"}, "the_hole's_capture_is": {"inverted": "HSE06, DD-r²SCAN, HISS and r²SCAN"}, "range_of_λ_among_the_hybrids_as_percent_of_its_mean": 12}, "atoms_in_HSE06": {"orbital_that_takes_the_carrier": "By Löwdin's projections at x = 0.5 and one k-point, which can make like atoms differ, it has 38% on Ga1 (mostly p), 10% on Ga4 (mostly p), 8% on Ga3 (mostly p), 6% on O4 (mostly p) and 5% on O3 (mostly p), and 5% on the half of the atoms that is furthest from the defect.", "bonds_and_near_distances_that_change_most_Å_from_+2_to_+1": ["Ga1–Ga4 3.500 → 2.986", "Ga1–Ga3 3.496 → 3.081", "Ga3–Ga4 3.333 → 3.115", "Ga1–O2 1.882 → 2.025", "O5–Ga4 1.920 → 2.061", "Ga3–O6 1.922 → 2.010", "Ga1–O3 1.833 → 1.906", "Ga1–O4 1.839 → 1.912", "Ga7–O1 2.195 → 2.137"], "shortest_distances_between_a_vacancy's_neighbours_Å": ["Ga–Ga 3.33 → 3.12 (3.04 in the perfect crystal)", "Ga–Ga 3.50 → 2.99 (3.30 in the perfect crystal)", "Ga–Ga 3.50 → 3.08 (3.30 in the perfect crystal)"], "columns": "atom | place at x = 0, in Å from the defect's middle | move to x = 1, in Å | moments at x = 0 and 1, in μB | Bader charges likewise", "nearest_atoms": ["F1 | -1.19 0.75 0.55 | -0.04 0.03 -0.01 | 0.01 0.00 | -0.81 -0.81", "Ga1 | 1.63 -0.75 1.20 | -0.04 0.02 -0.32 | 0.42 0.00 | 1.42 1.04", "Ga2 | -1.75 0.77 -1.28 | -0.02 0.00 -0.01 | 0.01 0.00 | 2.01 2.00", "Ga3 | 1.60 -2.42 -1.87 | -0.03 0.09 0.11 | 0.07 0.00 | 1.97 1.90", "Ga4 | 1.62 0.91 -1.88 | -0.05 -0.13 0.18 | 0.08 0.00 | 1.97 1.84", "Ga5 | -1.61 -0.86 1.99 | 0.03 0.00 -0.02 | 0.01 0.00 | 2.06 2.05", "Ga6 | -1.61 2.40 1.98 | 0.00 0.00 0.00 | 0.00 0.00 | 2.06 2.06", "O1 | -0.28 0.72 -2.37 | -0.03 0.01 -0.01 | 0.01 0.00 | -1.34 -1.34", "O2 | 0.28 -0.72 2.52 | 0.01 0.01 -0.08 | 0.04 0.00 | -1.33 -1.33", "O3 | 2.64 -2.26 1.49 | -0.01 0.04 -0.01 | 0.06 0.00 | -1.32 -1.33", "O4 | 2.64 0.76 1.50 | 0.00 -0.02 0.00 | 0.06 0.00 | -1.32 -1.33", "O5 | 1.72 2.32 -3.18 | -0.01 -0.04 0.07 | 0.00 0.00 | -1.35 -1.35", "O6 | 1.71 -3.82 -3.18 | -0.01 0.03 0.05 | 0.00 0.00 | -1.35 -1.35", "Ga7 | -0.18 2.32 -3.87 | 0.02 -0.03 0.04 | 0.00 0.00 | 2.05 2.05"]}, "curves_in_HSE06": {"columns": "x | Q in u½Å | the cell's energy in eV above its own minimum, of F_O–v_O(+2) | of F_O–v_O(+1). Brackets mark a point that the curve leaves out, as one charge's electrons are changing their state there or before it, and a dash one that wasn't obtained.", "points": ["-1.72 | -6.84 | 2.532 | –", "-1.20 | -4.78 | 1.364 | (3.043)", "-0.77 | -3.06 | 0.588 | (2.223)", "-0.36 | -1.45 | 0.135 | (1.506)", "0.00 | 0.00 | 0.000 | 0.905", "0.25 | 0.99 | 0.066 | 0.544", "0.50 | 1.99 | 0.267 | 0.257", "0.75 | 2.98 | 0.604 | 0.068", "1.00 | 3.97 | 1.080 | 0.000", "1.36 | 5.42 | 2.015 | 0.161", "1.69 | 6.73 | 3.085 | 0.623", "2.02 | 8.01 | (4.201) | 1.427", "2.33 | 9.27 | – | 2.637"]}, "host_crystal": {"primitive_cell_Å": ["0.0000 3.0398 0.0000", "-1.3888 0.0000 5.6410", "6.1283 -1.5199 0.0022"], "supercell_matrix": [[-2, -2, -1], [-4, 1, 0], [1, -1, -2]], "nearest_image_Å": 12.6, "means_over_directions_in_r²SCAN": {"optical_permittivity": 3.78, "static_permittivity": 11.0, "mean_longitudinal_optical_phonon_meV": 80}, "masses_of_one_band_and_valley_in_HSE06": {"electron": {"density_of_states": 0.27, "harmonic_mean": 0.27}, "hole": {"density_of_states": 3.7, "harmonic_mean": 3.6}}}, "notes_on_the_results": {"notes_with_values_in_HSE06_unless_they_name_another_method": ["F_O–v_O(+2) is never the lowest charge (a negative U), by at least 0.63 eV: +3 and +1 are equal at 2.26 eV from the valence band's edge, though their lowest states and its own aren't all on one kind of site.", "This F_O–v_O(+1) lies 0.86 eV above the lowest that was found at that charge, which lies on site 1 of O's 3 kinds (3 Ga at a mean 1.91 Å in the crystal) and site 3 of O's 3 kinds (3 Ga at a mean 1.87 Å in the crystal). The level between the two charges' lowest states, which needs a change of site, is at 1.63 eV from the valence band's edge.", "In the search for starts this pair at +2 lay above its separated parts at every Fermi level, so there it isn't bound, and would last only while they can't move."]}, "run_times": ["HSE06 relaxation and search for lower electronic states in our DFT code, 4 runs (169 atoms): 21 to 32 s each on one H100.", "HSE06 in our DFT code: both charges' relaxations, the points of both curves, and the searches for lower electronic states (169 atoms): 175 s on one H100.", "HSE06 relaxation of the perfect supercell, and band edges in the primitive cell, in our DFT code (170 atoms): 19 s on one H200.", "HSE06 electron–phonon couplings with the band edges in our DFT code (169 atoms): 157 s on one H100.", "DD-r²SCAN in our DFT code: both charges' relaxations, the points of both curves, and the searches for lower electronic states (169 atoms): 239 s on one H100.", "DD-r²SCAN relaxation of the perfect supercell, and band edges in the primitive cell, in our DFT code (170 atoms): 23 s on one H200.", "HISS in our DFT code: both charges' relaxations, the points of both curves, and the searches for lower electronic states (169 atoms): 277 s on one H100.", "HISS relaxation of the perfect supercell, and band edges in the primitive cell, in our DFT code (170 atoms): 51 s on one H200.", "r²SCAN in our DFT code: both charges' relaxations, the points of both curves, and the searches for lower electronic states (169 atoms): 1,649 s on 32 vCPUs (Intel Xeon Platinum 8259CL).", "r²SCAN relaxation of the perfect supercell, and band edges in the primitive cell, in our DFT code (170 atoms): 30 s on 32 vCPUs (AMD EPYC)."]}